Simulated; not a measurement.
{"formula": "La2Zr2O7", "space_group": "Fd-3m", "property": "point defect", "of": {"defect": "F on O's site", "site": ["O", "48f", 0.4184, 0.125, 0.125]}, "method": {"name": "r²SCAN supercell at one k-point, searched from several starting structures in PBEsol, corrected for its size, and set against HSE06's band edges", "program": "VASP 6.6.1, with our DFT code for the band edges and the permittivity, and pydefect 0.10.1 for the correction", "known_error": "Twenty donors' levels were 0.15 eV from measured ones on average, but the seven deeper than 0.1 eV were 0.4 off and the worst 1.4; formation energies were 0.5 eV off for Schottky and Frenkel pairs, nearly all in halides, and a like calculation of neutral oxygen vacancies was 0.8 eV off."}, "notes": ["The remaining notes are on the crystal's structure and ground state.", "The gap in r²SCAN is typically 20 to 30% too narrow, by our tests."], "caution": "Some of these results are doubtful; see the notes after them.", "structure": {"origin_choice": 2, "cell": {"a": 10.814}, "sites": [["La", "16c", 0, 0, 0], ["Zr", "16d", 0.5, 0.5, 0.5], ["O", "8a", 0.125, 0.125, 0.125], ["O", "48f", 0.4184, 0.125, 0.125]], "relaxed_in": "r²SCAN", "starting_structure": "a measured one from the Crystallography Open Database"}, "values": {"host_band_gap_eV": 5.6, "stable_charges": null, "transition_levels": [{"charges": "+1/0", "above_valence_band_eV": null, "below_conduction_band_eV": null}], "formation_energy_with_fermi_level_at_valence_band_top_eV": {"+1": -4.14, "0": null}, "formation_energy_with_fermi_level_in_mid_gap_eV": -1.34, "growth_for_these_energies": {"favours_the_defect": "most", "chemical_potentials_from_elements_at_0_K_eV": {"F": -5.5, "O": -5.42}, "in_equilibrium_with": ["solid ZrO₂ from the Materials Project", "solid ZrO (structure by analogy)", "solid LaOF from the Materials Project"]}}, "ground_state": {"method": "r²SCAN", "program": "our DFT code", "energy_above_hull_meV_per_atom": 0, "magnetic_order": "none"}, "notes_on_the_results": {"notes": ["Charges from +1 to −1 were calculated, in a supercell of 88 atoms whose images lie 10.8 Å apart. There, at one mean-value k-point, away from Γ, VASP relaxed nine defect structures with PBEsol, and then, with r²SCAN, the best at each charge that the defect held. A relaxation stops, often at its first step in the second functional, once it is predicted to gain under 4 meV more in the first or 8 meV in the second, and that gain is counted. One that runs out of steps may have up to 50 meV left. The size correction (after Kumagai and Oba) uses a static permittivity of 30. Of two sites it is on the one that is lowest at a charge of +1, by 0.67 eV in PBEsol. Its other charges were started only there, and on another site its levels may differ.", "Aligned by the mean electrostatic potential, HSE06's valence-band top lies 0.73 eV below r²SCAN's, and its conduction-band bottom 0.32 eV above r²SCAN's, whose gap is 4.55 eV with the supercell's settings. Unless it is said below, a deep level stays put while those edges move, so its depth changes by that edge's shift.", "The level (+1/0) isn't settled: at a charge of 0, the search for a trapped electron found only one that has at most a quarter of its orbital on any one atom, and whose depth this method can't give. Such a carrier can still be a small polaron that one atom shares with its neighbours. By r²SCAN or r²SCAN+rVV10, with the self-interaction taken out, most that we examined had over two thirds of their orbital on seven atoms.", "At a charge of +1, it has 2 Zr at 2.22 Å and 2 La at 2.81 Å, where O had 2 Zr at 2.11 Å and 2 La at 2.64 Å. At a charge of −1, it has 2 Zr at 2.24 to 2.30 Å, 2 O at 2.69 Å and 2 La at 2.80 Å, where O had 2 Zr at 2.11 Å, 2 La at 2.64 Å and 2 O at 2.78 Å.", "These further numbers aren't settled. A state at a charge of 0 isn't counted, since a carrier might trap itself more deeply. If it is counted, then by r²SCAN's own states, at +1, 0 and −1, the metastable (+1/0) lies 1.00 eV below the conduction-band bottom. At a charge of 0 the search for a trapped electron found one that is bound by 1.10 eV, but only 24% of it lies on its leading atom. The distortion that traps the electron costs 1.31 eV, so that its light would peak at 3.20 eV.", "At a charge of −1, but for the move of the conduction-band bottom to HSE06's, electrons are bound hardly more deeply than in the perfect crystal, if at all, and may lie on the host. So that charge isn't counted. Whether a charge more negative than 0 is stable isn't known, since that turns on an energy that this method can't give.", "These numbers aren't settled, and are only for information. The charges that came out stable are +1 and −1. With the Fermi level at the valence-band top, the formation energy came out at 1.45 eV or less at a charge of 0 and 4.67 eV at −1. A bound isn't a run's energy, but that of the next charge with a weakly bound carrier added. Counted from the valence-band top, the runs put the level (+1/−1) at 4.41 eV.", "F₂ and O₂ are taken as no richer than at 1000 K and 1 bar, and all else is at 0 K. With the Fermi level less than 4.14 eV above the valence-band top its energy is below zero, so it would form until it had pushed the Fermi level back.", "Only the nearest neighbours are listed, so longer bonds may be left out. HSE06 often makes so wide a gap too narrow, by a few tenths of an eV or, in the widest, by over 2 eV, so levels may lie further from one edge or both than is given, and one just inside the true gap may be missed. The edges' error also passes into the formation energies of charged states, and of those with a shallow or localised carrier.", "The remaining notes are on the crystal's structure and ground state.", "Learned potentials relaxed some other structures of this formula and put them higher, and DFT didn't calculate them, so one may still be lower."]}, "run_times": {"this_property": ["Our DFT code, r²SCAN single point (22 atoms, 3×3×3 k-mesh): 5 s on 4 vCPUs (AMD EPYC).", "Our DFT code, HSE06 single point (22 atoms, 16 k-points): 23 s on 16 vCPUs (AMD EPYC).", "Our DFT code, r²SCAN single point with band energies (22 atoms, 4×4×4 k-mesh, bands at 4 k-points): 12 s on 4 vCPUs (AMD EPYC).", "Our DFT code, r²SCAN DFPT Γ-point phonons, permittivity and Born charges with their ground state (22 atoms, 3×3×3 k-mesh, further k-points of its own for the field's response): 35 s on 16 vCPUs (AMD EPYC).", "pydefect, finite-size charge corrections, 11 runs: 2 to 4 s each on 4 vCPUs (AMD EPYC), summing to 33 s.", "Its runs, timed or not, include those on the perfect crystal, and any on an element, but not those behind its hull of competing phases."]}}